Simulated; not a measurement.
{"material": "R-3m Sb(0001) on P6₃/mcm Mn₅Ge₃(0001)", "family": "joints between two conductors", "design": {"substrate": "Mn5Ge3", "film": "Sb", "fit": 1}, "method": "One abrupt interface between two stoichiometric slabs in vacuum, at 0 K, with the film strained to the substrate. Indices are on the axes of each space group's standard setting. Each crystal was relaxed beforehand in r²SCAN+rVV10 in VASP. The learned potential PET-MAD ranked its faces and endings, and with D3 chose the arrangement, and but for magnetic metals and some other magnets set the film's thinning and inner displacements and each slab's far face, which DFT holds as they are. r²SCAN+rVV10 in our DFT code (PAW, 480 eV, dipole correction) relaxed up to 6 Å on each side of the interface, and the same atoms of each slab alone, for up to three pairs of endings. The values are those of the pair with the highest work of separation less the cost of its two cuts, which is the potential's less what the bare slabs gain in DFT.", "check_against_measurements": {"summary": "The works were compared with published values for 30 pairs. The 6 pairs of solid elements, whose values rest on estimated surface energies, were 0.27 J/m² off (root mean square), but the 24 of a metal on a carbide, nitride or boride, mostly measured as liquid drops and then raised by 28% (the median by which the solid metals' calculated surface energies exceed their liquids' measured surface tensions), were 1.3 J/m² too high on average, and their differences hardly beat predicting none (1.15 against 1.26 J/m²). The work functions of 41 faces, nearly all of elements, were 0.31 eV off, and 0.11 eV too low on average. Works between other compounds, and the distance, are unchecked. About a fifth of the library was added after this comparison: most of its magnets, ordered alloys and semimetals, every crystal of over 24 atoms, and those with Pr, Nd or a noble gas.", "properties": {"work of separation": {"bar": "missed, with an error in a change of 1.18 J/m², against a bar of 0.45 and 1.44 for predicting no change", "least_change_taken_as_resolved": "1.45 J/m²"}, "contact potential": {"bar": "missed, with an error in a change of 0.41 eV, against a bar of 0.30 and 0.82 for predicting no change", "least_change_taken_as_resolved": "0.45 eV"}}}, "warnings": ["r²SCAN often makes a magnetic metal's moments too large, as it may Mn₅Ge₃'s.", "Nothing tests how far the two crystals would react in time, or whether this interface could be grown. Other faces, endings or oxygen contents can give very different values."], "caution": "Some of these results are doubtful; see the notes after them.", "substrate": {"formula": "Mn5Ge3", "space_group": "P6_3/mcm", "lattice_lengths_A": [7.166, 7.166, 4.981], "face": "(0001)", "cells_in_the_ending": 1, "outer_planes_before_relaxing": "Mn₂, Mn₃Ge₃ at 1.2 Å, Mn₂ at 2.5 Å", "on_the_relaxed_bare_face": "each element's outermost atom lies at a depth of 0.0 Å for Mn and 1.1 Å for Ge", "bare_work_function_eV": 3.72}, "film": {"formula": "Sb", "space_group": "R-3m", "lattice_lengths_A": [4.33, 4.33, 11.337], "face": "(0001)", "cells_in_the_ending": 1, "outer_planes_before_relaxing": "Sb, Sb at 1.5 Å", "note": "The lattice lengths are the unstrained crystal's, and the bare levels the strained film's.", "bare_work_function_eV": 4.02}, "fit": "3 cells of Sb(0001) on 1 of Mn₅Ge₃(0001), with [1-100] along [11-20], in 44.5 Å² and 64 atoms; the film is strained by −4.5% and −4.5% in the plane and +6.2% along its normal", "values": {"work_of_separation_J_per_m2": 1.28, "shortest_distance_across_A": 2.76, "contact_potential_eV": 0.3}, "standard_errors": {}, "definitions": {"work_of_separation_J_per_m2": "The energy to part the interface into two relaxed slabs, with the film still strained.", "shortest_distance_across_A": "The shortest distance between an atom of the substrate and one of the film.", "contact_potential_eV": "The film's work function less the substrate's, on the bare faces that join."}, "search": ["the learned potential PET-MAD, with D3's dispersion, relaxed 48 placings of 3 pairs of endings, and has a work of separation of 2.58 J/m² for this one", "Mn₅Ge₃ ends, before relaxing and in one cell of its face, in Mn₂, Mn₃Ge₃ at 1.2 Å, Mn₂ at 2.5 Å", "Sb ends, before relaxing and in one cell of its face, in Sb, Sb at 1.5 Å", "the potential has no spin, and was given V in place of Mn", "in the search, magnetic Mn₅Ge₃ kept its bulk's structure throughout"], "other_endings": ["in the same DFT with Mn₅Ge₃ ending in Mn, Mn₃Ge₃ at 1.2 Å, Mn₂ at 2.5 Å (the cut goes through a plane of Mn₂, and leaves it partly filled, with Mn), which ranks 0.26 J/m² behind: contact potential −0.09 eV and work of separation 1.01 J/m², with a bare work function of 4.11 eV for Mn₅Ge₃ and Sb–Mn nearest across (its joined cell's furthest atom, of Sb, moved 0.23 Å)", "in the same DFT with Mn₅Ge₃ ending in Mn₃Ge₃, Mn₂ at 1.2 Å, Mn₃Ge₃ at 2.5 Å, which ranks 0.42 J/m² behind: contact potential −0.46 eV and work of separation 0.91 J/m², with a bare work function of 4.48 eV for Mn₅Ge₃ and Sb–Mn nearest across (its joined cell's furthest atom, of Mn, moved 0.16 Å)"], "bonding": "shortest distance across 2.76 Å (Sb–Mn, the film's atom first); contacts within 1.17 times their covalent radii and 0.7 Å of both atoms' shortest: Sb–Mn 24.7 per nm² at 2.76–2.82 Å", "magnetism": ["bulk Mn₅Ge₃ is ferromagnetic, with 2.8 to 3.5 µB on Mn and 15.3 µB for each formula unit, which came lowest from 7 collinear starts in VASP's r²SCAN before it was relaxed, by 80 meV for each magnetic atom; longer and non-collinear orders weren't tried, and the real crystal's may differ", "in our DFT code's spheres, which differ from VASP's, its magnetic atoms nearest the interface have 3.4 µB on Mn, against 3.9 µB on Mn at the bare face; inside the slab they have 3.4 µB on Mn", "with spins started as in the bulk, the joined cell has 80.2 µB, and its parts 83.9"], "moments_of_the_structures_atoms_bohr_magnetons": [3.74, 3.74, 3.74, -0.19, -0.19, -0.19, 3.13, 3.13, 3.43, 3.43, 3.43, -0.16, -0.16, -0.16, 2.66, 2.66, 3.41, 3.41, 3.41, -0.17, -0.17, -0.17, 2.69, 2.69, 3.44, 3.44, 3.45, -0.17, -0.17, -0.17, 2.72, 2.72, 3.38, 3.38, 3.38, -0.16, -0.16, -0.16, 3.36, 3.36, 0.0, 0.0, 0.01, -0.0, 0.02, -0.0, 0.02, -0.06, 0.0, 0.0, 0.01, -0.0, 0.02, -0.0, 0.02, -0.06, 0.01, 0.0, 0.01, -0.0, 0.02, 0.0, 0.15, -0.06], "structure": {"cell_A": [[7.166, 0.0, 0.0], [-3.583, 6.206, 0.0], [0.0, 0.0, 40.32]], "symbols": "Mn Mn Mn Ge Ge Ge Mn Mn Mn Mn Mn Ge Ge Ge Mn Mn Mn Mn Mn Ge Ge Ge Mn Mn Mn Mn Mn Ge Ge Ge Mn Mn Mn Mn Mn Ge Ge Ge Mn Mn Sb Sb Sb Sb Sb Sb Sb Sb Sb Sb Sb Sb Sb Sb Sb Sb Sb Sb Sb Sb Sb Sb Sb Sb", "substrate_atoms": 40, "positions_from_the_learned_potential_A": [[4.45, 4.71, 7.03], [5.44, -0.0, 7.03], [0.86, 1.5, 7.03], [5.75, 2.45, 7.03], [2.83, 0.0, 7.03], [2.17, 3.76, 7.03], [0.0, 4.14, 8.28], [3.58, 2.07, 8.28], [6.3, 1.5, 9.52], [1.73, 0.0, 9.52], [2.72, 4.71, 9.52], [5.0, 3.76, 9.52], [4.34, -0.0, 9.52], [1.41, 2.45, 9.52], [3.58, 2.07, 10.77], [0.0, 4.14, 10.77], [4.45, 4.71, 12.01], [5.44, -0.0, 12.01], [0.86, 1.5, 12.01], [5.75, 2.45, 12.01], [2.83, 0.0, 12.01], [2.17, 3.76, 12.01], [0.0, 4.14, 13.26], [3.58, 2.07, 13.26], [6.3, 1.5, 14.5], [1.73, 0.0, 14.5], [2.72, 4.71, 14.5], [5.0, 3.76, 14.5], [4.34, -0.0, 14.5], [1.41, 2.45, 14.5], [3.58, 2.07, 15.75], [0.0, 4.14, 15.75], [4.45, 4.71, 16.99], [5.44, -0.0, 16.99], [0.86, 1.5, 16.99], [5.75, 2.45, 16.99], [2.83, 0.0, 16.99], [2.17, 3.76, 16.99], [0.0, 4.14, 18.24], [3.58, 2.07, 18.24], [3.6, 2.09, 33.29], [1.21, 2.09, 31.69], [2.4, 0.02, 29.21], [0.01, 0.02, 27.62], [1.21, 2.09, 25.22], [2.41, 0.02, 23.6], [3.6, 2.09, 21.16], [1.1, 1.9, 19.58], [0.01, 4.16, 33.29], [-2.37, 4.16, 31.69], [-1.18, 2.09, 29.21], [3.6, 2.09, 27.62], [-2.37, 4.16, 25.22], [-1.19, 2.09, 23.6], [0.02, 4.16, 21.16], [-2.49, 4.33, 19.58], [0.01, 0.02, 33.29], [4.79, 0.02, 31.69], [2.4, 4.16, 29.21], [0.01, 4.16, 27.62], [4.79, 0.02, 25.22], [2.4, 4.15, 23.59], [0.02, 0.02, 21.48], [5.0, 0.01, 19.58]], "relaxed_positions_A": [[4.45, 4.71, 7.03], [5.44, 0.0, 7.03], [0.86, 1.5, 7.03], [5.75, 2.45, 7.03], [2.83, 0.0, 7.03], [2.17, 3.76, 7.03], [0.0, 4.14, 8.28], [3.58, 2.07, 8.28], [6.3, 1.5, 9.52], [1.73, 0.0, 9.52], [2.72, 4.71, 9.52], [5.0, 3.76, 9.52], [4.34, 0.0, 9.52], [1.41, 2.45, 9.52], [3.58, 2.07, 10.77], [0.0, 4.14, 10.77], [4.45, 4.71, 12.01], [5.44, 0.0, 12.01], [0.86, 1.5, 12.01], [5.75, 2.45, 12.01], [2.83, 0.0, 12.01], [2.17, 3.76, 12.01], [0.0, 4.14, 13.26], [3.58, 2.07, 13.26], [6.3, 1.5, 14.46], [1.73, 0.0, 14.46], [2.72, 4.71, 14.46], [5.01, 3.73, 14.49], [4.31, 0.0, 14.49], [1.43, 2.48, 14.49], [3.58, 2.07, 15.81], [0.0, 4.14, 15.81], [4.47, 4.68, 16.82], [5.4, 0.0, 16.82], [0.88, 1.53, 16.82], [5.76, 2.44, 17.01], [2.81, 0.0, 17.01], [2.18, 3.77, 17.01], [0.0, 4.14, 18.37], [3.58, 2.07, 18.37], [3.58, 2.06, 33.54], [1.19, 2.06, 31.95], [2.39, -0.0, 29.47], [-0.0, -0.01, 27.87], [1.19, 2.06, 25.47], [2.37, -0.01, 23.84], [3.58, 2.07, 21.13], [1.06, 1.83, 19.61], [-0.0, 4.13, 33.54], [-2.39, 4.13, 31.95], [-1.2, 2.06, 29.47], [3.58, 2.06, 27.87], [-2.39, 4.13, 25.47], [-1.19, 2.05, 23.84], [0.0, 4.14, 21.13], [-2.52, 4.38, 19.61], [-0.0, -0.01, 33.54], [4.78, -0.01, 31.95], [2.39, 4.13, 29.47], [-0.0, 4.13, 27.87], [4.77, -0.01, 25.47], [2.4, 4.15, 23.84], [-0.0, -0.0, 21.73], [5.05, 0.0, 19.61]], "largest_force_eV_per_A": 0.05}, "notes_on_the_results": {"warnings": ["Sb has few states at its Fermi level, which its faces, strain or doping can therefore move, and it's calculated without spin–orbit coupling."]}, "run_times": ["structure search with the learned potential PET-MAD and D3 (64 atoms): 134 s on 16 vCPUs (AMD EPYC).", "r²SCAN+rVV10 relaxation of a slab in our DFT code, 7 runs (24 to 64 atoms): 55 to 2,068 s each on 16 vCPUs (AMD EPYC).", "r²SCAN+rVV10 single point of a slab in our DFT code, 3 runs (64 atoms): 482 to 545 s each on 60 vCPUs (AMD EPYC, Intel Xeon).", "r²SCAN+rVV10 single point of a slab in our DFT code, 4 runs (24 to 40 atoms): 49 to 283 s each on 16 vCPUs (AMD EPYC)."]}